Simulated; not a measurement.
{"formula": "Mg2MnTiN4", "space_group": "P2/m", "property": "band gap", "method": {"name": "HSE06, without phonons or spin–orbit coupling", "program": "dft", "known_error": "In our tests on 44 magnetic insulators of 3d metals, HSE06 missed the measured gap, mostly an edge of absorption, by 0.7 eV on average, and was usually too wide."}, "notes": ["Whether the gap is direct is judged in the zone of the magnetic cell, which is twice as large as the crystal's primitive cell and folds its bands.", "The remaining notes are on the crystal's structure and ground state.", "r²SCAN can choose the wrong magnetic order, or give one to a crystal that really has none."], "values": {"band_gap_eV": 1.54, "gap_type": "direct", "least_direct_gap_eV": 1.54}, "structure": {"cell": {"a": 5.114, "b": 2.974, "c": 5.246, "beta": 109.13}, "sites": [["Mg", "1a", 0, 0, 0], ["Mg", "1e", 0.5, 0.5, 0], ["Mn", "1f", 0, 0.5, 0.5], ["Ti", "1g", 0.5, 0, 0.5], ["N", "2m", 0.2368, 0, 0.7261], ["N", "2n", 0.2538, 0.5, 0.2706]], "relaxed_in": "r²SCAN", "starting_structure": "a calculated one from the Alexandria database"}, "ground_state": {"method": "r²SCAN", "program": "dft", "energy_above_hull_meV_per_atom": 22, "band_gap_eV": 0.7, "magnetic_order": "antiferromagnetic"}, "run_times": {"this_property": ["HSE06 single point with band energies (16 atoms, 48 k-points, bands at 2 k-points, spin-polarised): 33 s on 16 vCPUs (AMD EPYC)."]}}